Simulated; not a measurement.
{"property": "XPS core-level shifts at a defect", "host": "monoclinic ZrO₂", "formula": "ZrO2", "space_group": "P2_1/c", "defect": "Ru on a site of Zr", "symbol": "Ru_Zr(-2)", "charge": -2, "series": ["Core-level shifts of the host's atoms around a guest on a site of Zr in monoclinic ZrO₂"], "method": "Every value is calculated by DFT, and not measured, in the plane-wave PAW program VASP 6.6.1. The cell has 144 sites, on a lattice from r²SCAN in our DFT code, with one mean-value k-point, a cutoff of 410 eV and the PAW files O, Ru_pv and Zr_sv. The start is the lowest state of this charge in an earlier search of many sites, shapes and spins, in r²SCAN and HSE06. Its relaxation is in the meta-GGA r²SCAN, as a closed shell. That state's bonds, charges and core levels are used to choose at most three atoms, within 5.5 Å of the defect. On that structure, r²SCAN, the screened hybrid HSE06 and the GGA PBEsol give each one's binding energy as the difference of two total energies (ΔSCF), without and with a whole core hole. Its electron leaves the cell, the valence electrons relax, and the atoms and the other core electrons are held. The hole has no spin, and there is no spin–orbit coupling. Such an energy holds a constant of the PAW file, so only its shift is given, from a reference in the same supercell. Our own code aligns each cell with the perfect one by its far atoms' core levels, and takes out the potential of a charged defect's images, as Kumagai and Oba's point charges (Phys. Rev. B 89, 195205) in the crystal's calculated static permittivity. Bader charges are from critic2, with the smooth valence density summed in the whole density's basins, so they can differ from all-electron ones. The warm-ups start from neutral atoms' density, which in a charged cell draws a harmless warning from VASP's mixer (BRMIX).", "definitions": "A positive shift is to a higher binding energy. It's that between two peaks of one sample, with one Fermi level, in the limit of few defects. A defect that moves the Fermi level also moves all the peaks together, which isn't counted. A charged defect's own potential is counted, with no screening by free carriers or by a nearby defect of the other sign. The initial-state part is from the Kohn–Sham core level in the ground state, and the screening part is the rest, which is negative where the electrons screen the hole better than at the reference. The final state is the one that an SCF with a closed shell reached, and there are no satellites, widths or intensities. Few atoms lie beside a dilute defect, so a shift doesn't show that its peak could be seen. A small v is a vacancy.", "lab_check": "This method missed its lab check, whose mark was a mean miss of 25%. On 36 shifts of a host's atom with one or two known bonds changed, r²SCAN's mean miss was 0.63 eV, or 56% of the measured shifts' mean size (59% in HSE06 and 52% in PBEsol). Of the 34 that were measured at 0.3 eV or more, it gave 33 the right sign and 1 almost no shift, but it gave the smaller shift of Si–H in silicon the wrong sign. All are lines of O, C, Si, Ge or As, so no metal's line was checked, and none was measured at a lone defect in a bulk crystal. They are of the same bond at a surface, at an interface or in a film, where its strain, screening and charge differ. Our shift was too large in 13 of the 14 where our defect was charged (mostly O–H), and too small in 15 of the 22 where it was neutral. On 6 shifts between two forms of a guest, mostly in heavily doped or implanted samples, r²SCAN's mean miss was 2.55 eV (89%), with every sign right. Most of that miss is from two shifts in SiO₂ between forms of opposite charge, which it made about 2.5 times too large.", "known_error": "In our tests in r²SCAN, a cell about twice as large moved 35 shifts at 16 charged defects by a mean 0.02 eV (1.5% of their mean size) and at most 0.08, and 12 shifts at 6 neutral ones by a mean 0.04 eV (6%) and at most 0.15, at a deep defect in silicon. A cutoff of 600 eV with harder PAW files for the light elements moved 20 shifts by a mean 0.01 eV (0.7%). Like atoms' core levels in the perfect cells differ by up to 0.04 eV, and mostly by under 0.01, so a shift of under 0.1 eV means little. Searching 47 defects again, with three times the random moves, found a state that was over 0.1 eV lower at 5 of their 154 stable charges (3%), all in oxides.", "notes": ["Ru's own line isn't given, as this defect is the reference for Ru's other forms in this crystal."], "lines": [{"line": "O 1s", "atom": "O7", "which": "the O whose bonds the defect changes most, or one of several such, which is on or near a site of its own, 2.3 Å from the nearest part of the defect", "neighbours_in_r²SCAN": "3 Zr at 2.12 to 2.24 Å and 1 Ru at 2.34 Å", "Bader_charge_in_r²SCAN_e": -1.3, "against": "the line of O on the same kind of site in the perfect crystal", "shift_eV": {"r²SCAN": -0.81, "HSE06": -0.88, "PBEsol": -0.73}, "shift_from_the_mean_line_of_all_its_sites_eV": {"r²SCAN": -0.59, "HSE06": -0.63, "PBEsol": -0.5}, "agreement_between_methods": "The three methods agree on the sign. They span 0.15 eV, or 19% of their mean size.", "parts_in_r²SCAN_eV": {"initial_state": -0.6, "screening": -0.21}, "alignment_and_images_included_in_r²SCAN_eV": -0.35, "reference_sites_in_r²SCAN": [{"is_this_atom's": true, "share": 0.5, "neighbours": "4 Zr at 2.15 to 2.27 Å", "Bader_charge_e": -1.36, "shift_from_the_mean_eV": 0.22}, {"share": 0.5, "neighbours": "3 Zr at 2.05 to 2.16 Å", "Bader_charge_e": -1.3, "shift_from_the_mean_eV": -0.22}]}, {"line": "O 1s", "atom": "O8", "which": "of the O at and around the defect, the one with the largest initial-state shift, which is on or near a site of its own, 2.9 Å from the nearest part of the defect", "neighbours_in_r²SCAN": "3 Zr at 2.07 to 2.13 Å", "Bader_charge_in_r²SCAN_e": -1.31, "against": "the line of O on the same kind of site in the perfect crystal", "shift_eV": {"r²SCAN": -1.0, "HSE06": -1.08, "PBEsol": -0.96}, "shift_from_the_mean_line_of_all_its_sites_eV": {"r²SCAN": -0.78, "HSE06": -0.83, "PBEsol": -0.74}, "agreement_between_methods": "The three methods agree on the sign. They span 0.12 eV, or 12% of their mean size.", "parts_in_r²SCAN_eV": {"initial_state": -0.94, "screening": -0.06}, "alignment_and_images_included_in_r²SCAN_eV": -0.34, "reference_sites_in_r²SCAN": [{"is_this_atom's": true, "share": 0.5, "neighbours": "4 Zr at 2.15 to 2.27 Å", "Bader_charge_e": -1.36, "shift_from_the_mean_eV": 0.22}, {"share": 0.5, "neighbours": "3 Zr at 2.05 to 2.16 Å", "Bader_charge_e": -1.3, "shift_from_the_mean_eV": -0.22}]}, {"line": "Zr 3d", "atom": "Zr18", "which": "of the Zr at and around the defect, the one with the largest initial-state shift, which is on or near a site of its own, 3.9 Å from the nearest part of the defect", "neighbours_in_r²SCAN": "7 O at 1.97 to 2.29 Å", "Bader_charge_in_r²SCAN_e": 2.61, "against": "the line of Zr in the perfect crystal", "shift_eV": {"r²SCAN": -0.92, "HSE06": -0.8, "PBEsol": -0.93}, "agreement_between_methods": "The three methods agree on the sign. They span 0.13 eV, or 15% of their mean size.", "parts_in_r²SCAN_eV": {"initial_state": -0.59, "screening": -0.33}, "alignment_and_images_included_in_r²SCAN_eV": -0.33, "reference_sites_in_r²SCAN": [{"neighbours": "7 O at 2.05 to 2.27 Å", "Bader_charge_e": 2.66}]}], "structure_in_r²SCAN": {"shape": "One Ru lies 0.35 Å from a 7-fold site of Zr, with 6 O at 2.03 to 2.34 Å.", "largest_force_eV_per_Å": 0.03, "triplet_above_the_closed_shell_at_this_structure_and_k_point_eV": 1.0, "nearest_and_most_shifted_atoms": {"columns": "atom, x, y and z (Å from the defect's middle), Bader charge (e), and initial-state shift (eV; O 1s and Zr 3d) from its own site in the perfect crystal, or for one of the defect's own atoms from its reference", "rows": ["Ru1 0.000 0.000 0.000 +1.21 –", "O2 -1.732 1.053 0.059 -1.21 -0.19", "O3 -0.717 -0.851 -1.723 -1.21 -0.06", "O4 -1.051 -1.580 1.003 -1.23 -0.48", "O5 1.178 1.530 -0.940 -1.29 -0.22", "O6 1.742 -1.233 -0.696 -1.32 -0.49", "O7 0.765 1.346 1.757 -1.30 -0.60", "O8 1.409 -1.320 2.152 -1.31 -0.94", "Zr9 -2.349 0.361 -1.834 +2.63 -0.39", "Zr10 0.543 -2.295 -2.296 +2.63 -0.44", "Zr11 2.712 0.322 -1.871 +2.65 -0.34", "O12 -1.186 1.854 -2.617 -1.31 -0.29", "Zr13 2.274 2.448 0.749 +2.65 -0.37", "Zr14 2.282 -2.659 0.744 +2.66 -0.43", "Zr15 -0.321 -2.205 2.900 +2.64 -0.51", "O16 3.532 1.017 -0.005 -1.30 -0.31", "Zr17 1.884 0.303 3.349 +2.65 -0.48", "Zr18 -2.848 2.526 0.753 +2.61 -0.59"]}, "primitive_cell_Å": ["5.1534 0.0000 -0.0098", "0.0000 5.2249 0.0000", "-0.8617 0.0000 5.2606"], "supercell_matrix": [[-1, -2, -1], [1, -2, 1], [-2, 1, 1]], "nearest_image_Å": 12.5}, "run_times": ["r²SCAN relaxation in VASP, with core levels and a triplet's single point (144 atoms): 903 s on 16 vCPUs (Intel Xeon).", "r²SCAN relaxation of the perfect cell in VASP, with core levels and Bader charges (144 atoms): 405 s on 16 vCPUs (AMD EPYC).", "r²SCAN single point in VASP, and its Bader charges in critic2, 2 runs (144 atoms): 258 to 312 s each on 16 vCPUs (AMD EPYC, Intel Xeon).", "r²SCAN single points without a core hole and with each, in VASP, from a semilocal warm-up, 3 runs (144 atoms): 577 to 1,360 s each on 16 vCPUs (AMD EPYC).", "HSE06 single point without a core hole, in VASP, from a semilocal warm-up, 2 runs (144 atoms): 1,351 to 1,407 s each on 16 vCPUs (AMD EPYC).", "HSE06 single point with a core hole, in VASP, from a semilocal warm-up, 6 runs (144 atoms): 1,145 to 1,351 s each on 16 vCPUs (AMD EPYC, Intel Xeon).", "PBEsol single points without a core hole and with each, in VASP, from a semilocal warm-up, 3 runs (144 atoms): 239 to 1,054 s each on 16 vCPUs (AMD EPYC).", "PBEsol single point without a core hole, in VASP, from a semilocal warm-up (144 atoms): 140 s on 16 vCPUs (AMD EPYC)."]}